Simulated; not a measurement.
{"formula": "Sc3Am(BO3)4", "space_group": "C2", "property": "magnetic ground state among collinear orders", "method": {"name": "r²SCAN", "program": "dft", "known_error": "On compounds of Ce, Yb and the actinides in our tests, it told rightly whether a magnet has a net moment or is an antiferromagnet in 29 of 41, and gave moments to 30 of 43 that have no magnetic order."}, "notes": ["The moments are spins alone, and a site's is that within a sphere whose radius is about 0.4 of its atom's shortest bond.", "The values with spin–orbit coupling rest on a further run, with no atom moved and the spins started along c. All the others leave it out.", "Nearly all the compounds of Am from which the hull is built are copies of like elements' compounds, so a missing competing phase is likelier than usual.", "A partly filled 5f shell has several states in r²SCAN, and a calculation can end in one that is up to 0.1 eV per atom above the lowest, with another gap and another ranking of the magnetic orders. An order of the 5f electrons can distort a crystal far more here than it really does: in our tests it strained a cubic one by 3.5%. In our tests against measurement, r²SCAN bound trivalent americium too weakly, by about 0.8 eV for each Am atom, and tetravalent by 0.4. So it can make americium divalent where it really isn't.", "The moments on americium are the spins alone, without the orbital moment. In trivalent americium, the usual kind, the orbital moment cancels the spin, so americium may really have no moment.", "r²SCAN puts the filled 5f levels of americium too high and the empty ones too low, so the real gap may be much wider than r²SCAN's, as it was by 1.5 to 2 eV in our tests of three dioxides.", "With spin–orbit coupling a gap in r²SCAN is usually too narrow, so it needn't be nearer the real one than the gap without."], "caution": "Some of these results are doubtful; see the notes after them.", "structure": {"cell": {"a": 7.91, "b": 9.634, "c": 6.258, "beta": 113.24}, "sites": [["Sc", "2a", 0, 0, 0], ["Sc", "4c", 0.2213, 0.3274, 0.5334], ["Am", "2a", 0, 0.5819, 0], ["B", "2b", 0, 0.0487, 0.5], ["B", "2b", 0, 0.6007, 0.5], ["B", "4c", 0.225, 0.2787, 0.0499], ["O", "2b", 0, 0.1916, 0.5], ["O", "2b", 0, 0.4585, 0.5], ["O", "4c", 0.0694, 0.9782, 0.3611], ["O", "4c", 0.0912, 0.6679, 0.3852], ["O", "4c", 0.1719, 0.3647, 0.1862], ["O", "4c", 0.1926, 0.8309, 0.0913], ["O", "4c", 0.213, 0.1359, 0.0518]], "relaxed_in": "r²SCAN", "starting_structure": "a guess, made by putting other elements into another crystal's structure, with its cell estimated from like compounds, by learned potentials and a fit to DFT's volumes"}, "values": {"magnetic_order": "ferromagnetic", "kind_of_order_is_decided_in_this_method": false, "net_moment_μB_per_formula_unit": 6.0, "magnetisation_T": 0.32, "site_moments_μB": {"Am": 5.5}, "with_spin_orbit": {"sizes_of_spin_moments_μB": {"Am": 5.31}, "net_spin_moment_μB_per_formula_unit": 5.84}, "without_it_on_the_same_k_points": {"sizes_of_spin_moments_μB": {"Am": 5.5}, "net_spin_moment_μB_per_formula_unit": 6.0}, "list_of_orders_from_another_structure_or_filling": [{"order": "parallel spins", "energy_meV_per_magnetic_atom": 0}, {"order": "spins opposed in none of the Am–Am pairs at 6.23 Å and all at 6.26 Å", "energy_meV_per_magnetic_atom": 0.3}, {"order": "spins opposed in half of the Am–Am pairs at 6.23 Å and none at 6.26 Å", "energy_meV_per_magnetic_atom": 0.4}, {"order": "spins opposed in all of the Am–Am pairs at 6.23 Å and none at 6.26 Å", "energy_meV_per_magnetic_atom": 0.8}]}, "ground_state": {"method": "r²SCAN", "program": "dft", "energy_above_hull_meV_per_atom": 6}, "notes_on_the_results": {"notes": ["By their coarse meshes of k-points, the list's energies can be several meV off.", "The runs in the list of orders had another structure, spin state or filling of the orbitals than the ground state, so their energies don't measure the coupling of its spins.", "The crystal's relaxation began in space group R32 with 20 atoms in the primitive cell, and didn't keep that symmetry.", "The magnetic order is undecided, since the lowest states are too close to rank with confidence. One of them has opposed spins and no net moment, and the values are for another.", "This is the lowest state found from 11 collinear starts. The list's distances and energies, per Am, are from rougher runs with fewer k-points, on one structure close to the final one. With the two compared states relaxed and with the full k-points, the best other state (spins opposed in half of the pairs at 6.23 Å and none at 6.26 Å) lies 0.3 meV per Am higher. The list leaves out further states, from +1.0 up.", "The starting structure's symmetry leaves electrons in a partly filled degenerate level, so strains that split it were tried too, and led to this state.", "Parallel spins gain 261 meV per Am on leaving the crystal's symmetry, under which the electrons share a degenerate level's orbitals equally. That comes from filling some of those orbitals rather than others, together with the distortion, and mostly from the filling if the atoms hardly move.", "Spin–orbit coupling, which the search of orders leaves out, splits an f shell's levels by itself, so the real crystal may gain nothing by distorting."]}}